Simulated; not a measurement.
{"material": "amorphous Ge₃₄Te₄₂Se₂₄", "nominal_atomic_percent": {"Ge": 34.0, "Se": 24.0, "Te": 42.0}, "how_its_cells_were_made": "A learned potential (a NEP) cooled 6 melts of about 100 atoms (starting temperature 1200 K) at 0.7 K/ps, under 0.3 GPa, and another, PET-MAD, annealed them. VASP, in r²SCAN+rVV10 without spin, then relaxed each glass's atoms and volume at 0 K. The melts were cooled under a load, which was chosen to bring six trial glasses near their measured densities. So fast a quench leaves more disorder than a real glass has, and the composition may really crystallise or unmix.", "cell": "Number 4 of 6. One cell's values scatter about the glass's.", "atoms_in_the_cell": {"Ge": 34, "Se": 24, "Te": 42}, "structure": {"method": "A learned potential's quench, last relaxed in r²SCAN+rVV10 by our DFT code.", "cubic_cell_side_angstrom": 14.707, "positions_angstrom": {"Ge": [[5.76, 7.15, 1.7], [2.65, 1.1, 9.36], [5.18, 0.91, 0.11], [0.41, 4.62, 6.43], [14.67, 3.72, 13.54], [10.17, 6.54, 8.9], [10.44, 3.41, 12.54], [9.79, 13.74, 2.5], [13.04, 5.74, 11.35], [9.95, 7.84, 2.66], [11.37, 12.65, 10.68], [13.35, 9.17, 1.6], [13.52, 8.73, 9.19], [13.42, 2.26, 3.53], [8.36, 5.85, 14.4], [0.36, 1.13, 5.67], [1.26, 1.18, 1.01], [1.79, 8.23, 3.87], [4.61, 6.66, 5.33], [1.84, 6.57, 11.71], [11.01, 14.61, 5.95], [6.84, 0.69, 3.36], [9.78, 7.66, 5.76], [4.14, 3.03, 6.51], [8.57, 3.79, 10.91], [13.75, 12.11, 8.16], [0.15, 13.22, 10.22], [11.75, 3.77, 6.22], [5.2, 7.57, 12.33], [12.13, 1.15, 0.51], [3.48, 3.8, 14.22], [6.39, 12.14, 1.45], [0.25, 9.93, 13.71], [1.1, 11.79, 2.17]], "Se": [[10.58, 5.07, 14.23], [8.57, 0.92, 1.76], [5.04, 1.89, 2.29], [3.63, 6.49, 3.13], [13.33, 12.62, 11.98], [12.61, 9.99, 14.2], [12.05, 13.88, 1.85], [2.94, 0.88, 13.95], [9.58, 4.2, 8.79], [6.13, 8.56, 5.19], [13.7, 10.96, 3.14], [13.97, 6.16, 13.47], [9.48, 13.2, 4.78], [6.91, 4.79, 1.19], [6.26, 13.59, 14.23], [12.25, 7.25, 2.43], [11.09, 1.85, 4.58], [14.2, 0.49, 14.24], [12.42, 3.44, 11.21], [12.13, 3.2, 1.62], [11.52, 0.16, 9.79], [13.42, 4.61, 4.47], [9.12, 6.07, 4.05], [2.18, 3.97, 12.12]], "Te": [[2.46, 7.43, 6.53], [10.33, 0.94, 13.38], [6.73, 11.94, 7.08], [4.73, 10.15, 0.99], [6.11, 4.59, 5.79], [0.5, 10.11, 7.41], [2.2, 3.29, 4.83], [0.48, 1.02, 10.75], [1.18, 3.79, 1.37], [9.59, 0.26, 8.12], [4.32, 14.32, 10.69], [9.79, 9.83, 4.31], [12.02, 6.97, 7.06], [0.97, 8.21, 0.93], [7.55, 6.17, 11.9], [8.74, 8.33, 0.39], [8.96, 11.57, 1.31], [11.41, 10.98, 8.68], [5.69, 13.06, 3.75], [11.1, 7.49, 11.14], [1.64, 14.27, 3.03], [7.62, 1.65, 5.65], [8.12, 7.75, 7.78], [1.57, 12.08, 14.29], [9.55, 11.8, 12.34], [2.41, 11.99, 10.88], [5.8, 10.01, 13.02], [2.23, 14.39, 7.22], [5.09, 0.59, 6.53], [6.93, 1.76, 10.78], [3.87, 6.71, 14.37], [8.61, 10.08, 10.43], [0.18, 6.07, 9.51], [4.72, 10.0, 6.82], [4.05, 7.28, 10.1], [6.59, 12.02, 9.79], [0.78, 9.5, 11.22], [3.4, 3.56, 8.95], [6.29, 2.85, 13.34], [2.97, 10.7, 3.74], [13.33, 13.41, 5.91], [13.72, 2.53, 7.68]]}}, "density": {"method": "The volume that VASP's r²SCAN+rVV10 gave after the learned potential's quench.", "known_error": "It was about 4% under the measured density in 32 chalcogenide glasses and films.", "g_per_cm3": 5.08}, "thermal_conductivity": {"method": "Calculated by the harmonic theory of Allen and Feldman, in r²SCAN+rVV10 without spin, by our plane-wave PAW DFT code. That relaxed the cell's atoms again at its volume, to 0.003 eV/Å, and found its force constants by perturbation theory, at 300 eV and Γ. They were interpolated to 4×4×4 wavevectors. The long-ranged forces of the Born charges are left out in this cell, where the filled and empty levels at that k-point, which may be a defect's, lie within 0.5 eV, and the levels there are smeared by 0.05 eV. A mode's diffusivity sums its couplings to the others by the heat flux, and we gave that sum's delta function a Gaussian's standard deviation of 0.33 meV, which is four spacings of the lower half of the modes. The modes have Bose–Einstein statistics, and the structure is frozen at every temperature. Anharmonicity, the long free paths of sound waves, any electrons' heat and a film's interfaces are left out.", "known_error": "It usually reads low, and it failed its check on changes. For about 35 chalcogenide glasses and films at room temperature, it gave a median of about 0.75 of the measured value, and 0.6 to 1.15 for eight in ten. Most bulk selenides read about 0.7, as did Ge₂Sb₂Te₅, the best-measured film, while one laboratory's films and two Te-rich glasses mostly read high. It followed the changes among bulk Ge–Ga–Se glasses, but among like tellurides it did worse than assuming none. Other temperatures are unchecked, and many such glasses soften or crystallise below 600 K.", "at_300_k_w_per_m_k": 0.147, "along_x_y_and_z_at_300_k_w_per_m_k": [0.154, 0.145, 0.142], "by_temperature_w_per_m_k": {"100 K": 0.137, "150 K": 0.143, "200 K": 0.145, "250 K": 0.146, "300 K": 0.147, "400 K": 0.148, "500 K": 0.148, "600 K": 0.148}}, "run_times": ["r²SCAN+rVV10 relaxation, perturbation theory and Allen–Feldman sums in our DFT code (100 atoms): 1,121 s on 16 vCPUs (AMD EPYC)."]}